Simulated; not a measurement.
{"formula": "Sc2MnSi3", "space_group": "P6_3/mmc", "property": "orbital make-up of the electronic states", "method": {"name": "r²SCAN, with Löwdin's projections of the states", "program": "our DFT code", "known_error": "In our tests on 61 crystals, our DFT code and VASP agreed within 0.05 eV on a centre and 1 point on a share nine times in ten, but another choice of orbitals often changes a share by 10 to 60% of itself, and typically moves a centre by 0.1 eV, or by 0.3 for an early metal's d and 0.7 for a metal's p."}, "notes": ["Our DFT code projects the states on free atoms' orbitals, made orthogonal by Löwdin's method, and our own script averages over energy, so counts and shares are approximate.", "A shell's centre is the mean energy of the middle 80% of its filled states, over all its element's atoms, and its marks are the means around their 10% and 90% points. Its count includes its share of the bonds, so a formally empty shell has one too.", "Energies are from the Fermi level, and states are counted down to −12 eV, or −17 for Sc 3d and Si 3p. A shell may have gaps between its marks, so its centre is a mean and needn't be a level. Weight in a distant band can pull a mark far out, and the centre too.", "Densities of states are of both spins, and are converged to about 5%, except beside narrow peaks and in dips. Those at the Fermi level are averaged over about 0.1 eV, so beside a steep edge they take in its tail.", "The rest of the states lies in shells that aren't named, such as most elements' outer s, or in no orbital, as between the atoms. Most metals' empty p shells aren't projected on, so their neighbours' counts and shares take in part of that weight.", "The d shell of Sc is wide enough to take in part of the neighbours' states, so its weight in the filled states and at the Fermi level can be too high.", "The remaining notes are on the crystal's structure and ground state.", "r²SCAN can give a metal moments that are too large, or that the real one lacks, and can choose the wrong order."], "structure": {"cell": {"a": 5.139, "c": 7.914}, "sites": [["Sc", "4f", "1/3", "2/3", 0.0576], ["Mn", "2a", 0, 0, 0], ["Si", "6h", 0.8324, 0.6648, 0.25]], "relaxed_in": "r²SCAN", "starting_structure": "a calculated one from the Open Quantum Materials Database"}, "values": {"filled_shells": {"Sc 3d": {"electrons_per_atom": 2.0, "centre_eV": -2.25, "lower_mark_eV": -6.5, "upper_mark_eV": -0.3}, "Mn 3d": {"electrons_per_atom": 6.0, "centre_eV": -2.29, "lower_mark_eV": -4.4, "upper_mark_eV": -0.5}, "Si 3p": {"electrons_per_atom": 3.0, "centre_eV": -4.36, "lower_mark_eV": -9.1, "upper_mark_eV": -1.5}}, "states_at_the_fermi_level_per_eV_per_atom": 0.43, "mean_states_per_eV_per_atom_in_ranges_from_the_fermi_level": {"−1.5 to 0 eV": 0.51, "−0.3 to 0 eV": 0.54, "0 to 0.3 eV": 0.58, "0 to 1.5 eV": 0.62}, "shares_at_the_fermi_level_percent": {"Sc 3d": 42, "Mn 3d": 30, "Si 3p": 13, "the rest": 16}, "states_at_the_fermi_level_per_eV_per_atom_of_its_element": {"Sc 3d": 0.54, "Mn 3d": 0.76, "Si 3p": 0.11}}, "ground_state": {"method": "r²SCAN", "program": "our DFT code", "energy_above_hull_meV_per_atom": 98, "magnetic_order": "ferrimagnetic"}, "notes_on_the_results": {"notes": ["Within 1.5 eV of the Fermi level the density of states, per eV and atom and averaged over about 0.1 eV, is highest (0.76) at +0.65 eV. Within 1.5 eV of the Fermi level it is lowest (0.31) at −1.45 eV."]}, "run_times": {"this_property": ["Our DFT code, r²SCAN single point with density of states (12 atoms, 320 k-points, 2,025-point k-mesh for the density of states, spin-polarised): 37 s on 16 vCPUs (AMD EPYC)."]}}